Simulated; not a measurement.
{"formula": "La2Pd4ZnSi3", "space_group": "P-4m2", "property": "electric field gradients and quadrupole couplings", "method": {"name": "r²SCAN", "program": "our DFT code", "known_error": "In our tests on 74 crystals, 83 quadrupole couplings of various elements lay typically 10% from the measured ones, and within 25% four times in five, though small ones can be far off."}, "notes": ["The gradients are for atoms at rest. Vzz is the tensor's principal value of largest size. A coupling is the size of eQVzz/h, for the isotope's tabulated quadrupole moment Q (Stone, IAEA, INDC(NDS)-0833, 2021). A site's number counts its element's sites in the structure's order."], "caution": "Some of these results are doubtful; see the notes after them.", "structure": {"cell": {"a": 4.311, "c": 9.982}, "sites": [["La", "2g", 0, 0.5, 0.2523], ["Pd", "1a", 0, 0, 0], ["Pd", "1b", 0.5, 0.5, 0], ["Pd", "2g", 0, 0.5, 0.6286], ["Zn", "1c", 0.5, 0.5, 0.5], ["Si", "1d", 0, 0, 0.5], ["Si", "2g", 0, 0.5, 0.8738]], "relaxed_in": "r²SCAN", "starting_structure": "a calculated one from the Alexandria database"}, "values": {"sites": {"La": {"Vzz_1e21_V_per_m2": -4.62, "asymmetry": 0.01, "Vzz_axis": "at right angles to c", "isotope": "139La", "quadrupole_coupling_size_MHz": 23.0, "highest_NQR_line_MHz": 4.94}, "Pd1": {"Vzz_1e21_V_per_m2": 1.5, "asymmetry": 0.0, "isotope": "105Pd", "quadrupole_coupling_size_MHz": 23.9, "highest_NQR_line_MHz": 7.18}, "Pd2": {"Vzz_1e21_V_per_m2": 1.85, "asymmetry": 0.0, "isotope": "105Pd", "quadrupole_coupling_size_MHz": 29.6, "highest_NQR_line_MHz": 8.87}, "Pd3": {"Vzz_1e21_V_per_m2": 10.5, "asymmetry": 0.33, "isotope": "105Pd", "quadrupole_coupling_size_MHz": 167, "highest_NQR_line_MHz": 49.1}, "Zn": {"Vzz_1e21_V_per_m2": 4.02, "asymmetry": 0.0, "isotope": "67Zn", "quadrupole_coupling_size_MHz": 11.9, "highest_NQR_line_MHz": 3.56}, "Si1": {"Vzz_1e21_V_per_m2": -1.69, "asymmetry": 0.0}, "Si2": {"Vzz_1e21_V_per_m2": 0.29, "asymmetry": 0.14}}}, "ground_state": {"method": "r²SCAN", "program": "our DFT code", "energy_above_hull_meV_per_atom": 7, "magnetic_order": "none"}, "notes_on_the_results": {"notes": ["Among the atoms of La, Vzz lies along 2 different directions.", "The gradient at Pd1, Pd2 and Pd3 is what is left of large parts that cancel. In our repeats of gradients over 0.3 × 10²¹ V/m² that passed our other checks, our DFT code's and VASP's sizes differed by over a quarter at 3 of 36 sites of Pd and 12 of 55 of Pt.", "At Pd1, Pd2, Pd3, Zn, Si1 and Si2, a coarser mesh of k-points may change the gradient by up to a quarter, or by 0.04 × 10²¹ V/m² where it is small."]}, "run_times": {"this_property": ["Our DFT code, r²SCAN single point with electric field gradients (10 atoms, 2,250 k-points): 27 s on 16 vCPUs (AMD EPYC).", "Our DFT code, r²SCAN single point with electric field gradients (10 atoms, 1,024 k-points): 41 s on 4 vCPUs (AMD EPYC).", "Together these used 9.9 vCPU-minutes."]}}